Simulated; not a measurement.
{"formula": "VRhPdCu", "space_group": "P4mm", "property": "electric field gradients and quadrupole couplings", "method": {"name": "r²SCAN", "program": "our DFT code", "known_error": "In our tests on 74 crystals, none a known magnet or with a U, 83 quadrupole couplings lay typically 10% from the measured ones, but small ones can be far off, and in four salts with nearly degenerate d orbitals Fe's Mössbauer splittings were mostly 1.6 to 3 times too large."}, "notes": ["The gradients are for atoms at rest. Vzz is the tensor's principal value of largest size. A coupling is the size of eQVzz/h, for the isotope's tabulated quadrupole moment Q (Stone, IAEA, INDC(NDS)-0833, 2021).", "The gradient at Pd is what is left of large parts that cancel. In our repeats of gradients over 0.3 × 10²¹ V/m² that passed our other checks, our DFT code's and VASP's sizes differed by over a quarter at 3 of 36 sites of Pd and 12 of 55 of Pt.", "The gradients are those of the magnetic state, whose order, uneven filling of the orbitals or slight distortion can give a site a gradient or an asymmetry that the structure's symmetry forbids. Where it makes a site's atoms differ, the largest is given. An NQR line leaves out the hyperfine field of that order, which would split it.", "The remaining notes are on the crystal's structure and ground state.", "r²SCAN can give a metal moments that are too large, or that the real one lacks, and can choose the wrong order."], "caution": "Some of these results are doubtful; see the notes after them.", "values": {"sites": {"V": {"Vzz_1e21_V_per_m2": 0.58, "asymmetry": 0.0, "isotope": "51V", "quadrupole_coupling_size_MHz": 0.735, "highest_NQR_line_MHz": 0.157}, "Rh": {"Vzz_1e21_V_per_m2": -5.86, "asymmetry": 0.0}, "Pd": {"Vzz_1e21_V_per_m2": -3.73, "asymmetry": 0.0, "isotope": "105Pd", "quadrupole_coupling_size_MHz": 59.5, "highest_NQR_line_MHz": 17.9}, "Cu": {"Vzz_1e21_V_per_m2": 2.44, "asymmetry": 0.0, "Vzz_axis": "along c (towards a neighbouring V)", "isotope": "63Cu", "quadrupole_coupling_size_MHz": 13.0, "highest_NQR_line_MHz": 6.48}}}, "structure": {"cell": {"a": 3.097, "c": 5.627}, "sites": [["V", "1a", 0, 0, 0], ["Rh", "1b", 0.5, 0.5, 0.2236], ["Pd", "1b", 0.5, 0.5, 0.7256], ["Cu", "1a", 0, 0, 0.4791]], "relaxed_in": "r²SCAN", "starting_structure": "a calculated one from the Alexandria database"}, "ground_state": {"method": "r²SCAN", "program": "our DFT code", "energy_above_hull_meV_per_atom": 57, "magnetic_order": "antiferromagnetic"}, "notes_on_the_results": {"notes": ["By Löwdin's projections, Cu's d orbitals hold 9.75 electrons, and dxy + dx²−y² − (dxz + dyz)/2 − dz² is +0.05, with z along the axis of Vzz. These counts move charge from anions to cations, so they compare only between sites with like neighbours, and to about 0.03 electron. A positive imbalance makes Vzz more positive, but uneven p orbitals, which aren't counted, often outweigh it.", "At V, Rh and Pd, a coarser mesh of k-points may change the gradient by up to a quarter, or by 0.04 × 10²¹ V/m² where it is small."]}, "run_times": {"this_property": ["Our DFT code, r²SCAN single point with electric field gradients, 2 runs (8 atoms, spin-polarised): 28 s (1,734 k-points) and 68 s (3,380 k-points) on 16 vCPUs (AMD EPYC).", "Our DFT code, r²SCAN single point (8 atoms, 1,936 k-points, spin-polarised): 34 s on 16 vCPUs (AMD EPYC).", "Together these used 35 vCPU-minutes."]}}